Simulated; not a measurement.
{"formula": "HfTaPd6", "space_group": "P6_3/mmc", "property": "Bader charges", "method": {"name": "r²SCAN, with Bader's analysis of the density", "program": "our DFT code", "known_error": "In our tests on over 100 crystals, our DFT code's and VASP's mean charges of an element differed by 0.01 e in the median, and by about 0.3 e at most, in perchlorates, where our DFT code's match a calculation with all the electrons."}, "notes": ["A Bader charge is not an oxidation state: in a salt it's usually smaller, and in an alloy it also counts how the atoms share the space.", "Our own script averages the atoms' charges, and gives any maximum of the density on a bond between two like atoms of a non-metal or metalloid to those atoms.", "Electrons between the atoms, as in an electride, count as an atom's unless the density has a maximum there.", "The values leave out spin–orbit coupling."], "structure": {"cell": {"a": 5.564, "c": 9.246}, "sites": [["Hf", "2c", "1/3", "2/3", 0.25], ["Ta", "2a", 0, 0, 0], ["Pd", "6g", 0.5, 0, 0], ["Pd", "6h", 0.8345, 0.669, 0.25]], "relaxed_in": "r²SCAN", "starting_structure": "a calculated one, made by putting other elements into a structure from the Materials Project or the Crystallography Open Database and relaxing it with the learned potential PET-OMat"}, "values": {"mean_charges_e": {"Hf": 1.85, "Ta": 1.58, "Pd": -0.57}, "mean_basin_volumes_Å3": {"Hf": 12.3, "Ta": 13.3, "Pd": 16.4}}, "ground_state": {"method": "r²SCAN", "program": "our DFT code", "energy_above_hull_meV_per_atom": 29, "magnetic_order": "none"}, "run_times": {"this_property": ["Our DFT code, r²SCAN single point with Bader charges (16 atoms, 486 k-points): 80 s on 4 vCPUs (Intel Xeon)."]}}